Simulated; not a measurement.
{"formula": "K2CrTe3O12", "space_group": "C2/m", "property": "magnetic ordering temperature, exchange couplings and magnons", "method": {"name": "r²SCAN fit to collinear orders' energies, with a classical Monte Carlo", "program": "The DFT code and UppASD 6.0.2", "known_error": "On insulators in our tests, it came within a quarter of the measured ordering temperature for 8 of 17, and was mostly too high."}, "notes": ["The couplings are from the energies of collinear orders, with the relaxed crystal held. 10 runs were made, in cells of up to 36 atoms. The k-meshes have 32 to 36 points.", "The magnons are from linear spin-wave theory without anisotropy.", "The Curie–Weiss temperature is much rougher than an ordering temperature, and can have the wrong sign where couplings compete.", "A coupling's neighbours are the number of such pairs that an atom of its first site has, on average.", "With the same couplings, quantum spins S would have mean-field and Curie–Weiss temperatures (S + 1)/S times as large as these classical ones.", "For Cr, Mn, Fe and Ni, r²SCAN's couplings are about 1.2 to 2.2 times too strong (judging by Alaei et al., arXiv:2504.15764). Classical spins order too low, which partly hides that in the temperature.", "The values leave out spin–orbit coupling.", "The remaining notes are on the crystal's structure and ground state.", "r²SCAN can choose the wrong magnetic order, or give one to a crystal that really has none."], "caution": "The crystal's structure or ground state is in some doubt; see the notes after the results.", "values": {"neel_temperature_K": 15, "mean_field_temperature_K": 21, "curie_weiss_temperature_K": 9.1, "model_keeps_the_order": true, "magnon_bandwidth_meV": 9.9, "fastest_magnon_speed_km_per_s": 2.7, "slowest_magnon_speed_km_per_s": 1.2, "mean_spins_with_what_they_induce_μB": {"Cr": 2.0}, "chief_couplings": [{"pair": "Cr–Cr", "distance_Å": 7.01, "neighbours": 4, "spins": "parallel", "J_meV": 1.04}, {"pair": "Cr–Cr", "distance_Å": 7.05, "neighbours": 2, "spins": "opposed", "J_meV": -0.91}, {"pair": "Cr–Cr", "distance_Å": 7.14, "neighbours": 2, "spins": "parallel", "J_meV": -0.12}, {"pair": "Cr–Cr", "distance_Å": 7.16, "neighbours": 4, "spins": "opposed", "J_meV": 0.06}]}, "structure": {"cell": {"a": 12.056, "b": 7.138, "c": 7.046, "beta": 124}, "sites": [["K", "4i", 0.361, 0, 0.6238], ["Cr", "2a", 0, 0, 0], ["Te", "2c", 0, 0, 0.5], ["Te", "4e", 0.25, 0.25, 0], ["O", "4i", 0.0692, 0, 0.3211], ["O", "4i", 0.3273, 0, 0.0667], ["O", "8j", 0.1258, 0.1893, 0.072], ["O", "8j", 0.1288, 0.1989, 0.6756]], "relaxed_in": "r²SCAN", "starting_structure": "a guess, made by putting other elements into another crystal's structure, and relaxing or resizing it with learned potentials"}, "ground_state": {"method": "r²SCAN", "program": "dft", "energy_above_hull_meV_per_atom": 0, "magnetic_order": "antiferromagnetic"}, "notes_on_the_results": {"notes": ["They are fitted to E = −Σ J e·e over pairs of unit vectors, so a positive J favours parallel spins. There are 4 couplings, out to 7.2 Å, which take in those of longer bonds. The fit misses the energies by 0.03 meV per spin, where those energies span 6.0 meV per spin.", "All of one atom's couplings add up to: Cr +5.51 meV. In such a sum each counts as positive where it favours this order. In the model, parallel spins lie 1.6 meV per spin above this order, with the structure held.", "In the model this order is stable against every small turn, so no spiral, canting or other order lies lower.", "The remaining notes are on the crystal's structure and ground state.", "The crystal's relaxation began in space group C2 with 18 atoms in the primitive cell, and ended within 0.03 Å of the higher symmetry of space group C2/m.", "Without a U, the gap in r²SCAN of a compound with moments on an open d shell can be several times too narrow."]}, "run_times": {"this_property": ["r²SCAN single point, 10 runs (36 atoms, spin-polarised): from 20 s (36 k-points) to 63 s (32 k-points) on 16 vCPUs, summing to 6.2 min.", "UppASD, classical Heisenberg Monte Carlo temperature scan with the model's ground state and spin waves (2 spins and 12 couplings per cell, supercells of some thousands of spins): 16 s on 16 vCPUs (AMD EPYC).", "Together these used 1.7 vCPU-hours."]}}